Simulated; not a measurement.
{"formula": "KLaCr2O8", "space_group": "P2_1/c", "property": "Bader charges", "method": {"name": "r²SCAN, with Bader's analysis of the density", "program": "our DFT code", "known_error": "In our tests on over 100 crystals, our DFT code's and VASP's mean charges of an element differed by 0.01 e in the median, and by about 0.3 e at most, in perchlorates, where our DFT code's match a calculation with all the electrons."}, "notes": ["Sites are numbered by element in the order of the structure's list, and are given only where an element's atoms differ by 0.05 e or more.", "A Bader charge is not an oxidation state: in a salt it's usually smaller, and in an alloy it also counts how the atoms share the space.", "Our own script averages the atoms' charges, and gives any maximum of the density on a bond between two like atoms of a non-metal or metalloid to those atoms.", "The remaining notes are on the crystal's structure and ground state.", "In a chromate or an alkali metal's vanadate, the gap in r²SCAN can be too wide, as four were by 15 to 23% in our tests."], "structure": {"cell": {"a": 8.698, "b": 7.49, "c": 11.053, "beta": 92.63}, "sites": [["K", "4e", 0.0679, 0.1522, 0.3374], ["La", "4e", 0.4398, 0.6637, 0.655], ["Cr", "4e", 0.2152, 0.6648, 0.4107], ["Cr", "4e", 0.306, 0.1636, 0.6063], ["O", "4e", 0.0833, 0.5248, 0.3707], ["O", "4e", 0.1241, 0.1324, 0.6054], ["O", "4e", 0.1889, 0.7455, 0.0435], ["O", "4e", 0.235, 0.6817, 0.8051], ["O", "4e", 0.3526, 0.1594, 0.1908], ["O", "4e", 0.3592, 0.1874, 0.4674], ["O", "4e", 0.3828, 0.5617, 0.4374], ["O", "4e", 0.4038, 0.5012, 0.1769]], "relaxed_in": "r²SCAN", "starting_structure": "a measured one from the Crystallography Open Database"}, "values": {"mean_charges_e": {"K": 0.9, "La": 2.29, "Cr": 2.19, "O": -0.95}, "charges_of_unlike_sites_e": {"O1": -0.83, "O2": -0.82, "O3": -0.93, "O4": -0.99, "O5": -1.0, "O6": -0.94, "O7": -1.02, "O8": -1.03}, "mean_basin_volumes_Å3": {"K": 19.0, "La": 17.9, "Cr": 7.2, "O": 16.1}}, "ground_state": {"method": "r²SCAN", "program": "our DFT code", "energy_above_hull_meV_per_atom": 0, "magnetic_order": "none"}, "run_times": {"this_property": ["Our DFT code, r²SCAN single point with Bader charges (48 atoms, 60 k-points): 45 s on 16 vCPUs (AMD EPYC)."]}}